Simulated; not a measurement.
{"formula": "AgMg2AlTe4", "space_group": "I-42m", "property": "point defect", "of": {"defect": "V on Mg's site"}, "method": {"name": "r²SCAN+rVV10 supercell at one k-point, searched from several starting structures in PBEsol, corrected for its size, and set against HSE06's band edges", "program": "VASP 6.6.1, with our DFT code for the band edges and the permittivity, and pydefect 0.10.1 for the correction", "known_error": "Twenty-nine levels of Ti to Cu, nearly all in tetrahedral semiconductors, were 0.2 eV from measured ones on average, but both in gaps of over 3.5 eV were 0.8 too high; formation energies were 0.5 eV off for Schottky and Frenkel pairs, nearly all in halides, and a like calculation of neutral oxygen vacancies was 0.8 eV off."}, "notes": ["Charges from +3 to −3 were calculated, in a supercell of 48 atoms whose images lie 11.9 Å apart. There, at one mean-value k-point, away from Γ, VASP relaxed 36 defect structures with PBEsol, and then, with r²SCAN+rVV10, the best at each charge that the defect held. A relaxation stops, often at its first step in the second functional, once it is predicted to gain under 4 meV more in the first or 8 meV in the second, and that gain is counted. One that runs out of steps may have up to 50 meV left. The size correction (after Kumagai and Oba) uses a static permittivity of 8.0 to 8.1 by axis.", "The remaining notes are on the crystal's structure and ground state.", "r²SCAN+rVV10 puts Cu's and Ag's filled d levels too high, so such a compound's gap is typically 0.6 to 1.1 eV too narrow, and can close.", "With spin–orbit coupling a gap in r²SCAN+rVV10 is usually too narrow, so it needn't be nearer the real one than the gap without."], "caution": "Some of these results are doubtful; see the notes after them.", "values": {"host_band_gap_eV": 2.68, "stable_charges": [1, 0, -1], "further_charges_may_be_stable": true, "transition_levels": [{"charges": "+1/0", "above_valence_band_eV": 1.0, "below_conduction_band_eV": 1.68}, {"charges": "0/-1", "above_valence_band_eV": 2.51, "below_conduction_band_eV": 0.16}], "formation_energy_with_fermi_level_at_valence_band_top_eV": {"+1": 0.09, "0": 1.09, "-1": 3.6, "-2": 6.91}, "formation_energy_with_fermi_level_in_mid_gap_eV": 1.09, "growth_for_these_energies": {"favours_the_defect": "most", "chemical_potentials_from_elements_at_0_K_eV": {"V": -0.9, "Mg": -1.69}, "in_equilibrium_with": ["the phases into which the crystal would decompose, in its place", "solid MgTe from the Materials Project", "solid VTe from the Materials Project"]}, "unpaired_electrons": {"+1": 2, "0": 3, "-1": 4}, "capture_of_a_carrier": {"charge_before": 1, "captures": "electron", "zero_phonon_line_eV": 1.68, "relaxation_energy_eV": 0.27, "mean_phonon_energy_meV": 22, "huang_rhys_factor": 12.2, "classical_barrier_to_nonradiative_capture_eV": 1.85, "emission_peak_if_radiative_eV": 1.41, "emission_width_at_300_K_eV": 0.29}}, "structure": {"cell": {"a": 6.402, "c": 12.414}, "sites": [["Ag", "2a", 0, 0, 0], ["Mg", "4d", 0, 0.5, 0.25], ["Al", "2b", 0, 0, 0.5], ["Te", "8i", 0.2378, 0.2378, 0.3794]], "relaxed_in": "r²SCAN+rVV10", "starting_structure": "a calculated one from the Alexandria database"}, "ground_state": {"method": "r²SCAN+rVV10", "program": "our DFT code", "energy_above_hull_meV_per_atom": 6, "magnetic_order": "none"}, "notes_on_the_results": {"notes": ["Aligned by the mean electrostatic potential, HSE06's valence-band top lies 0.31 eV below r²SCAN+rVV10's, and its conduction-band bottom 0.07 eV above r²SCAN+rVV10's, whose gap is 2.30 eV with the supercell's settings. These values leave out spin–orbit coupling, which narrows the ground state's gap by 0.19 eV. Unless it is said below, a deep level stays put while those edges move, so its depth changes by that edge's shift.", "At a charge of +1, with two unpaired electrons and 87% of the atoms' spin on one V, it has 4 Te at 2.68 Å, where Mg had 4 Te at 2.78 Å. At a charge of 0, with three unpaired electrons and 94% of the atoms' spin on one V, it has 4 Te at 2.75 Å, where Mg had 4 Te at 2.78 Å. At a charge of −1, with four unpaired electrons and 92% of the atoms' spin on one V, it has 4 Te at 2.73 to 2.77 Å, where Mg had 4 Te at 2.78 Å.", "These energies put the crystal 6 meV per atom above its competing phases of other formulas, which is within the functional's error, so it is taken as level with them, which narrows the chemical potentials' range or fixes them.", "At a charge of +1 the defect can capture an electron from the conduction-band bottom, which frees 1.68 eV. The atoms then move, by 4.3 amu^½ Å in mass-weighted distance, and give 0.27 eV to phonons, so the emission peaks at 1.41 eV. Of that relaxation, 0.07 eV is the correction for the cell's size, mostly for the ions' polarisation beyond it. The motion and its forces are only those within the cell. By the forces that set off that motion, the phonons' mean energy is 22 meV, and so the Huang–Rhys factor is 12. That makes the band 0.18 eV wide at half its height in the cold, and 0.29 eV at 300 K. The two states' parabolas cross 1.8 eV up, which is the classical barrier to capture without light. Any error in HSE06's gap passes into these energies. Stiff modes rule the phonons' mean energy, so the Huang–Rhys factor is a lower bound. This isn't the light of a transition within V's own d or f shells, which wasn't calculated. In our tests in GaN, this method's emission peaks were 0.15 to 0.9 eV too low.", "Where V has a partly filled d or f shell, its levels are less sure, since r²SCAN misplaces such a shell. At a charge of +3 a state with two unpaired electrons lay lowest in PBEsol, but had some of its charge in a band. So the one that was kept, with no unpaired electrons, may be an excited state, and that charge more stable than it seems.", "These numbers aren't settled, and are only for information. With the Fermi level at the valence-band top, the formation energy came out at 0.62 eV at a charge of +2.", "With the Fermi level at the valence-band top, the formation energy is 1.28 eV at a charge of +3. By these runs that charge is never stable, and in a larger cell the defect may not keep it.", "Only the nearest neighbours are listed, so longer bonds may be left out. HSE06 often makes so wide a gap too narrow, by a few tenths of an eV or, in the widest, by over 2 eV, so levels may lie further from one edge or both than is given, and one just inside the true gap may be missed. The edges' error also passes into the formation energies of charged states, and of those with a shallow or localised carrier."]}, "run_times": {"this_property": ["Our DFT code, r²SCAN single point, 2 runs (8 atoms): 10 s (36 k-points) and 26 s (147 k-points) on 4 vCPUs.", "Our DFT code, r²SCAN single point with band energies, 3 runs (8 atoms): from 5 s (75 k-points, bands at 4 k-points) to 17 s (36 k-points, bands at 39 k-points) on 4 vCPUs (Intel Xeon 6975P-C), summing to 30 s.", "Our DFT code, HSE06 single point with band energies (8 atoms, 75 k-points, bands at 3 k-points): 78 s on 16 vCPUs (AMD EPYC).", "Our DFT code, r²SCAN DFPT Γ-point phonons, permittivity and Born charges with their ground state (8 atoms, 75 k-points, 7×7×7 k-mesh for the density and further k-points of its own for the field's response): 43 s on 16 vCPUs (AMD EPYC).", "pydefect, finite-size charge corrections, 41 runs: 2 to 3 s each on 4 vCPUs, summing to 90 s.", "Its runs, timed or not, include those on the perfect crystal, and any on an element, but not those behind its hull of competing phases."]}}